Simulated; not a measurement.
{"formula": "Ti6Pd5Sb", "space_group": "Cmmm", "property": "magnetic ground state among collinear orders", "method": {"name": "r²SCAN", "program": "dft", "known_error": "On metals with no moment on V to Ni or in an f shell in our tests, it told rightly whether a magnet has a net moment or is an antiferromagnet in 4 of 7, gave moments to 7 of 18 that have no magnetic order, and made weak magnets' moments several times too large. Its competing phases and elements may have used any of our builds. Put on one zero, their energies agreed within 0.13 meV per atom in nine of ten, but about one magnetic run in fifty ended in another state."}, "notes": ["The moments are spins alone, and a site's is that within a sphere whose radius is about 0.4 of its atom's shortest bond.", "A label such as Ti1 counts that element's sites, in the structure's order.", "The values with spin–orbit coupling rest on a further run, with no atom moved and the spins started along c. All the others leave it out.", "r²SCAN can give a metal moments that are too large, or that the real one lacks, and can choose the wrong order."], "caution": "Some of these results are doubtful; see the notes after them.", "structure": {"cell": {"a": 4.003, "b": 12.143, "c": 7.935}, "sites": [["Ti", "4k", 0, 0, 0.2339], ["Ti", "8n", 0, 0.3303, 0.2449], ["Pd", "2b", 0.5, 0, 0], ["Pd", "4i", 0, 0.1676, 0], ["Pd", "4j", 0, 0.1685, 0.5], ["Sb", "2c", 0.5, 0, 0.5]], "relaxed_in": "r²SCAN", "starting_structure": "a calculated one from the Alexandria database"}, "values": {"magnetic_order": "antiferromagnetic", "kind_of_order_is_decided_in_this_method": true, "net_moment_μB_per_formula_unit": 0.0, "site_moments_μB": {"Ti1": [0.72, -0.72], "Ti2": [0.72, -0.72]}, "with_spin_orbit": {"sizes_of_spin_moments_μB": {"Ti": 0.72}}, "without_it_on_the_same_k_points": {"sizes_of_spin_moments_μB": {"Ti": 0.72}}, "list_of_orders": [{"order": "the ground state's order (spins opposed in none of the Ti2–Ti2 pairs at 2.79 Å, none of the Ti1–Ti2 pairs at 2.87 Å, all of the Ti1–Ti1 pairs at 3.71 Å, none of the Ti2–Ti2 pairs at 4.00 Å and all at 4.05 Å)", "energy_meV_per_magnetic_atom": -7.1}, {"order": "spins opposed in none of the Ti2–Ti2 pairs at 2.79 Å, none of the Ti1–Ti2 pairs at 2.87 Å, all of the Ti1–Ti1 pairs at 3.71 Å, none of the Ti2–Ti2 pairs at 4.00 Å and none at 4.05 Å", "energy_meV_per_magnetic_atom": -4.2}, {"order": "spins opposed in none of the Ti2–Ti2 pairs at 2.79 Å, none of the Ti1–Ti2 pairs at 2.87 Å, none of the Ti1–Ti1 pairs at 3.71 Å, none of the Ti2–Ti2 pairs at 4.00 Å and all at 4.05 Å", "energy_meV_per_magnetic_atom": -0.1}, {"order": "parallel spins", "energy_meV_per_magnetic_atom": 0}, {"order": "spins opposed in all of the Ti2–Ti2 pairs at 2.79 Å, none of the Ti1–Ti2 pairs at 2.87 Å, all of the Ti1–Ti1 pairs at 3.71 Å, none of the Ti2–Ti2 pairs at 4.00 Å and all at 4.05 Å", "energy_meV_per_magnetic_atom": 11.7}]}, "ground_state": {"method": "r²SCAN", "program": "dft", "energy_above_hull_meV_per_atom": 54}, "notes_on_the_results": {"notes": ["By their coarse meshes of k-points, the list's energies can be several meV off.", "Spins are parallel out to 2.87 Å, and opposed in all of the Ti1–Ti1 pairs at 3.71 Å and in all of the Ti2–Ti2 pairs at 3.89 Å. The spins form alternating (001) layers, 3.8 to 4.1 Å apart.", "This is the lowest state found from 35 collinear starts. The list's distances and energies, per Ti, are from rougher runs with fewer k-points, on the structure relaxed from parallel spins. With the full k-points, and relaxed only where that promised a gain, this state lies 8.1 meV per Ti below parallel spins. Relaxing this order promised next to no gain, so its structure is the one to which the parallel start relaxed. The list leaves out further states, from +11.2 up."]}}